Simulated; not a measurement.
{"fragment": "Al(EtCp)Cl", "formula": "AlC7H9Cl", "abbreviations": {"EtCp": "ethylcyclopentadienyl, C7H9"}, "face": "RuAl(110)", "about": "Part of a network of reactions for the thermal atomic layer deposition of RuAl on itself. The slab was cut from the crystal at rev-vdW-DF2's lattice (a = 2.993 Å), and is 6.3 Å thick, with its lowest 50% of atoms held and Al and Ru outermost. In rev-vdW-DF2 its surface energy is 42% above that of the lowest face that was tried, (100), at chemical potentials midway between those of the film's equilibria with its two neighbouring solids. In rev-vdW-DF2's tests of this slab with Cl, CO and an adatom, a finer k-mesh than the energies' moved an energy of adsorption by up to 0.007 eV (0.4%), a wider cell (where the site was the same) by 0.01 eV (0.6%), and more held layers by 0.05 eV (2.7%), where the percentages are of those energies' mean size. The clean slab has no moment in rev-vdW-DF2, but r²SCAN+rVV10 has a magnetic state that is 1 meV an atom lower, which isn't used.", "method": "Plane-wave PAW DFT. rev-vdW-DF2 made the structures and vibrations, from starts that learned potentials proposed, and r²SCAN+rVV10, optB88-vdW and RPBE are single points on those structures. optB88-vdW is close kin to rev-vdW-DF2, so their agreement shows little, and RPBE has no dispersion, so it binds large fragments too weakly. A star marks what is adsorbed. Each fragment is alone in its cell on a clean face, where a film that grows is crowded and rough. Energies are electronic, with no zero-point energy unless they say so. The slab is Al32Ru32, with its lowest 32 atoms held, in a cell of 1.01 nm² by 25 Å, with a dipole correction. Its k-mesh is 2×2 shifted for structures and 3×3 for energies, which are extrapolated from a Gaussian smearing of 0.2 eV. Each energy had a search for lower electronic states. rev-vdW-DF2's also tested for a magnet, and the other methods have spin only where it found one. Free molecules and solids were relaxed in rev-vdW-DF2 too, in cells and meshes of their own, and each method has one cutoff for them and the slab. Atoms count as bonded within 1.22 times the sum of their covalent radii plus 0.1 Å, and hollows of different stacking aren't told apart. Wavenumbers are with the slab held still, so by the reduced mass the stretch of a bond to one of its atoms is too low, by up to about half where that atom is much the lighter.", "search": "The learned potential PET-MAD relaxed 112 starts, which were made by docking it at random sites. It then tried 96 changes to the lowest. Another learned potential relaxed 144 more starts. DFT relaxed 5 of the proposed structures.", "known_errors": ["Against 9 binding energies of H, O and small molecules on Ru, Rh and Ir, derived from measurements, the mean absolute error was 0.33 eV (29% of the mean size) in rev-vdW-DF2, 0.49 (43%) in r²SCAN+rVV10, 0.33 (29%) in optB88-vdW and 0.29 (25%) in RPBE. In rev-vdW-DF2, all of them were too strong. RPBE's error is mostly that of NH₃ and two alkanes, which it binds too weakly or not at all. In rev-vdW-DF2, 7 differences between them of over 0.2 eV (0.61 on average) were 25% off, and 100% had the right sign. So rev-vdW-DF2 missed our pass mark (0.2 eV and 25%, with differences under 50% off and 85% right in sign). Trends between faces are barely tested. No measured case had a halogen, a precursor or a large ligand, or was on Mo or a compound.", "In all 26 whole reactions that were checked against tabulated enthalpies (of metal halides, carbonyls and RuO₄), all four methods put the way from the gaseous precursor to the film too far uphill, by a mean 1.6 to 1.9 eV a molecule (47% to 57% of the mean size). Their spread doesn't show this error, and how it's shared among the steps is unknown.", "A random 75 early fragments were searched again, about three times as hard and from another seed. In rev-vdW-DF2 that found a state over 0.1 eV lower (3% of a mean formation energy) in 6 of them, by at most 0.8 eV. The larger ones among them had had about 50 to 65 starts on PET-MAD, where later ones have 112."], "first_starts_that_became_something_else_on_PET-MAD": {"Al(EtCp)* + Cl*": 44, "AlCl* + (EtCp)*": 7}, "formation_energy_eV": {"reaction": "Al(solid) + 7 CH4(g) + HCl(g) → Al(EtCp)Cl* + 10 H2(g)", "rev-vdW-DF2": 2.85, "r²SCAN+rVV10": 3.51, "optB88-vdW": 2.82, "RPBE": 5.82, "range": "3.00 eV, 80% of their mean size (0.69 eV without RPBE)", "signs": "agree"}, "in_rev-vdW-DF2": {"bonded": "Al to 2 Al and 2 Ru; C to 1 Ru (×4); C to 1 Al", "bonds_to_the_slab_Å": {"Al1–Ru(s)": [2.5, 2.52], "Al1–Al(s)": [2.6, 3.04], "C9–Ru(s)": [2.33], "C10–Ru(s)": [2.23], "C12–Ru(s)": [2.23], "C14–Ru(s)": [2.28], "C16–Al(s)": [2.37]}, "own_bonds_Å": {"C2–C6": 1.52, "C6–C9": 1.52, "C9–C10": 1.43, "C10–C12": 1.48, "C12–C14": 1.43, "Al1–C16": 2.18, "C9–C16": 1.53, "C14–C16": 1.52, "Al1–Cl18": 2.15}, "bader_charge_e": 0.06, "bader_charges_e": {"Al1": 1.92, "C2": 0.03, "C6": 0.05, "C9": -0.12, "C10": -0.14, "C12": -0.14, "C14": -0.16, "C16": -0.68, "Cl18": -0.82}, "work_function_eV": {"clean": 4.91, "with_it": 4.7}, "d_band_centre_of_the_bonded_atoms_when_clean_eV": -0.83, "largest_move_of_a_slab_atom_Å": 0.16, "wavenumbers_cm-1": "43 67 82 110 132 142 168 177 199 216 232 260 289 319 374 427 487 527 550 616 723 734 779 794 825 876 927 951 953 968 996 1036 1037 1082 1149 1177 1233 1268 1303 1314 1324 1357 1375 1417 1423 2647 2843 2866 2884 2978 3026 3058 3066 3078", "poses_and_their_eV_above_it_on_the_structures_mesh": [["Al to 2 Al and 2 Ru; C to 1 Ru (×4); C to 1 Al", 0.0], ["Al to 1 Al and 2 Ru; C to 1 Ru (×4); Cl to 1 Ru", 0.03], ["Al to 2 Al and 2 Ru; C to 1 Ru (×4); C to 1 Al", 0.1]], "structure_Å": "Al1 0.00 0.00 1.87; C2 0.84 -5.09 3.05; H3 0.56 -5.53 2.05; H4 0.13 -5.52 3.77; H5 1.85 -5.45 3.29; C6 0.74 -3.57 3.03; H7 -0.28 -3.26 2.73; H8 0.84 -3.21 4.08; C9 1.77 -2.79 2.24; C10 3.16 -3.16 2.18; H11 3.54 -4.09 2.61; C12 4.00 -1.94 2.17; H13 5.00 -1.94 2.62; C14 3.14 -0.80 2.17; H15 3.44 0.15 2.62; C16 1.71 -1.26 2.37; H17 1.41 -1.02 3.42; Cl18 -0.81 0.63 3.76; Al(s) 1.50 -1.04 0.02; Al(s) -1.95 1.40 0.01; Ru(s) 0.65 1.49 -0.04; Ru(s) -1.18 -1.09 -0.04; Ru(s) 2.40 -3.48 0.10; Ru(s) 4.10 -1.07 0.12"}, "doubts": ["Some of these results are doubtful; see the notes after them."], "notes_on_the_results": {"doubts": ["It has a ring that lies on the slab, and holds its Al by only one carbon, so it's well on the way to splitting.", "In DFT 2 of its 5 starts didn't stay whole, and the lowest of those became AlCl* + (EtCp)*, so this minimum may be a high and short-lived one, whose energy is no guide to how strongly the face binds it."]}, "run_times": ["a search for a fragment's poses with the learned potential PET-MAD (82 atoms): 1,144 s on 16 vCPUs (Intel Xeon).", "relaxations with a learned potential, and not DFT (82 atoms): 15 s on one shared H100.", "rev-vdW-DF2 relaxation of a slab, 6 runs (64 to 82 atoms): 22 to 199 s each on 16 vCPUs (AMD EPYC, Intel Xeon).", "rev-vdW-DF2 single point on a slab, with a search for lower electronic states, 4 runs (64 to 82 atoms): 15 to 615 s each on 16 vCPUs (AMD EPYC, Intel Xeon).", "r²SCAN+rVV10 single point on a slab, with a search for lower electronic states, 2 runs (64 to 82 atoms): 114 to 202 s each on 16 vCPUs (AMD EPYC, Intel Xeon).", "optB88-vdW single point on a slab, with a search for lower electronic states, 2 runs (64 to 82 atoms): 29 to 35 s each on 16 vCPUs (AMD EPYC).", "RPBE single point on a slab, with a search for lower electronic states, 2 runs (64 to 82 atoms): 24 to 26 s each on 16 vCPUs (AMD EPYC).", "rev-vdW-DF2 force constants of an adsorbate by finite differences in the DFT code, 3 runs (82 atoms): 422 to 876 s each on 16 vCPUs (AMD EPYC, Intel Xeon)."]}